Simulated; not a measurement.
{"formula": "Sr4GaSn", "space_group": "C2/c", "property": "Bader charges", "method": {"name": "r²SCAN, with Bader's analysis of the density", "program": "our DFT code", "known_error": "In our tests on over 100 crystals, our DFT code's and VASP's mean charges of an element differed by 0.01 e in the median, and by about 0.3 e at most, in perchlorates, where our DFT code's match a calculation with all the electrons."}, "notes": ["A Bader charge is not an oxidation state: in a salt it's usually smaller, and in an alloy it also counts how the atoms share the space.", "Our own script averages the atoms' charges, and gives any maximum of the density on a bond between two like atoms of a non-metal or metalloid to those atoms.", "Electrons between the atoms, as in an electride, count as an atom's unless the density has a maximum there.", "The values leave out spin–orbit coupling."], "structure": {"cell": {"a": 10.466, "b": 15.04, "c": 7.245, "beta": 121.54}, "sites": [["Sr", "8f", 0.1222, 0.1726, 0.0796], ["Sr", "8f", 0.2029, 0.4448, 0.2696], ["Ga", "4e", 0, 0.0105, 0.25], ["Sn", "4e", 0, 0.6394, 0.25]], "relaxed_in": "r²SCAN", "starting_structure": "a calculated one from the Alexandria database"}, "values": {"mean_charges_e": {"Sr": 1.23, "Ga": -2.29, "Sn": -2.63}, "mean_basin_volumes_Å3": {"Sr": 27.4, "Ga": 56.8, "Sn": 76.7}}, "ground_state": {"method": "r²SCAN", "program": "our DFT code", "energy_above_hull_meV_per_atom": 67, "magnetic_order": "none"}, "run_times": {"this_property": ["Our DFT code, r²SCAN single point with Bader charges (12 atoms, 192 k-points): 31 s on 16 vCPUs (AMD EPYC)."]}}